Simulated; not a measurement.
{"formula": "LaCu5", "space_group": "F-43m", "property": "relaxed structure and formation energy", "method": {"name": "r²SCAN", "program": "dft", "known_error": "On alloys and other crystals with few anions or none in our tests, it missed measured formation enthalpies by 0.05 eV per atom and volumes by 1.5% on average. Its competing phases and elements may have used any of our builds. Put on one zero, their energies agreed within 0.13 meV per atom in nine of ten, but about one magnetic run in fifty ended in another state."}, "notes": ["A learned potential took the relaxation's first steps, and DFT finished it. No distortion of lower symmetry was looked for, except any that an order of spins or orbitals brings, so the crystal may be unstable against one.", "The hull is built from a list of measured and predicted phases of these elements, in the same method. Most of those were relaxed by a learned potential and then loosely by DFT, which in a few left the potential's cell as it was.", "In our tests the cohesive energies of 22 transition metals missed by 0.4 eV per atom on average, and a compound carries its elements' errors in proportion.", "The states at the Fermi level are averaged over about 0.1 eV.", "A label such as Cu1 counts that element's sites, in the structure's order.", "The formation energy is relative to double hcp La and fcc Cu."], "structure": {"cell": {"a": 7.142}, "sites": [["La", "4a", 0, 0, 0], ["Cu", "4c", 0.25, 0.25, 0.25], ["Cu", "16e", 0.6225, 0.6225, 0.6225]], "relaxed_in": "r²SCAN", "before_relaxation": {"source": "a calculated one from the Alexandria database", "space_group": "F-43m", "cell": {"a": 7.204}, "sites": [["La", "4a", 0, 0, 0], ["Cu", "4c", 0.25, 0.25, 0.25], ["Cu", "16e", 0.6228, 0.6228, 0.6228]]}}, "values": {"formation_energy_eV_per_atom": -0.087, "energy_above_hull_meV_per_atom": 50, "cohesive_energy_eV_per_atom": 3.99, "band_gap_eV": 0.0, "states_at_fermi_level_per_eV_per_atom": 0.4, "unenhanced_sommerfeld_coefficient_mJ_per_K2_per_mol_of_atoms": 0.94, "density_g_per_cm3": 8.32, "volume_Å3_per_atom": 15.18, "magnetic_order": "none", "dimensions_of_bonding": 3, "is_polar": false, "nearest_neighbours_Å": {"Cu–Cu": 2.48, "La–Cu": 2.97}, "neighbours": {"La": "16 Cu (12 at 2.97 and 4 at 3.09 Å)", "Cu1": "12 Cu at 2.96 Å and 4 La at 3.09 Å", "Cu2": "9 Cu (3 at 2.48, 3 at 2.58 and 3 at 2.96 Å) and 3 La at 2.97 Å [icosahedron]"}, "lowest_mixture_of_other_formulas": [{"formula": "LaCu4", "space_group": "I-4m2", "share_of_atoms": 0.741, "formation_energy_eV_per_atom": -0.141, "structure_is_from": "the Materials Project"}, {"formula": "LaCu13", "space_group": "Fm-3c", "share_of_atoms": 0.259, "formation_energy_eV_per_atom": -0.077, "structure_is_from": "the Materials Project"}], "energy_above_that_mixture_meV_per_atom": 37}, "measured": ["Measured on LaCu5 (Haucke compound, P6/mmm): Sommerfeld coefficient 2.4 mJ/(K²·mol of atoms) (polycrystal, low-temperature calorimetry).", "Measured on LaCu5 (Haucke compound, P6/mmm): band gap 0 eV (a metal, no gap).", "Measured on LaCu5 (P6/mmm): formation enthalpy -75.7 kJ/mol (298 K)."], "notes_on_the_results": {"notes": ["The crystal lies 50 meV per atom above another structure of this formula, one from the Materials Project in space group P6/mmm. That structure has a formation energy of −0.137 eV per atom and 15.6 Å³ per atom, and is listed with 6 atoms in its primitive cell. On its own mesh of k-points, that structure's gap is zero in r²SCAN. The Materials Project or the COD lists a sample in that space group.", "The relaxed crystal is itself among the listed phases, one built by analogy with a form of TbCu₅.", "No lower state came from starting with parallel spins."]}, "run_times": {"relaxation_and_ground_state": ["The learned potential PET-MAD, first guess at the structure, which DFT may not use (6 atoms): 14 s on 4 vCPUs (AMD EPYC).", "r²SCAN single point, 5 runs (6 atoms): from 5 s (7×7×7 k-mesh, light settings) to 9 s (1,024 k-points) on 4 vCPUs, summing to 36 s.", "r²SCAN relaxation (6 atoms, 432 k-points, 4 steps): 9 s on 4 vCPUs (AMD EPYC).", "r²SCAN single point with band energies (6 atoms, 8×8×8 k-mesh, bands at 96 k-points): 13 s on 4 vCPUs (Intel Xeon).", "Together these used 4.8 vCPU-minutes."]}}